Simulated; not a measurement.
{"formula": "CrSi", "space_group": "P2_13", "property": "relaxed structure and ground state", "method": {"name": "PBE+D3", "program": "dft", "in_general": "The crystal is relaxed with density functional theory in a plane-wave PAW code, using PBE+D3, with spin. That is PBE, a GGA functional, with the D3(BJ) correction for dispersion forces. DFT starts from a learned potential's guess (PET-MAD or PET-OMat) where that lies near the starting structure, and from the starting structure too where the guess goes far. A few collinear magnetic orders are tried wherever a moment survives, and the relaxation keeps the starting symmetry unless such an order lowers it. All this is at 0 K, for perfectly ordered crystals, without zero-point energy, spin–orbit coupling or a Hubbard U."}, "structure": {"cell": {"a": 4.541}, "sites": [["Cr", "4a", 0.1119, 0.1119, 0.1119], ["Si", "4a", 0.4021, 0.4021, 0.4021]], "relaxed_in": "PBE+D3", "starting_structure": "a measured one from the Crystallography Open Database", "before_relaxation": {"space_group": "P2_13", "cell": {"a": 4.62}, "sites": [["Cr", "4a", 0.114, 0.114, 0.114], ["Si", "4a", 0.404, 0.404, 0.404]]}}, "values": {"volume_Å3_per_atom": 11.71, "density_g_per_cm3": 5.68, "formation_energy_eV_per_atom": -0.385, "band_gap_eV": 0.0, "magnetic_order": "none"}, "measured": ["Measured at an unlisted temperature: a = 4.620 Å (Arkiv foer Kemi, Mineralogi och Geologi, A 11, 1, 1934; COD 1010034). Cells that old were often given in kX units, and so may be 0.2% too short. The relaxed volume is 5.0% smaller. In the measured cell, the relaxed fractional coordinates put every atom within 0.02 Å of its measured place."], "notes_on_the_results": {"notes": ["Relaxed CrSi: space group P2_13, 8 atoms in the primitive cell, 11.71 Å³ per atom, 5.68 g/cm³", "Neighbours: Cr has 7 Si (1 at 2.28, 3 at 2.40 and 3 at 2.52 Å) and 6 Cr at 2.79 Å. Si has 7 Cr (1 at 2.28, 3 at 2.40 and 3 at 2.52 Å). The shortest Si–Si distance is 2.80 Å.", "Formation energy: −0.385 eV per atom, from antiferromagnetic bcc Cr (space group Im-3m) and Si (space group Fd-3m).", "Magnetism: no moments. No lower state came from starting with parallel or opposed spins.", "Band gap (PBE+D3): none, so it is a metal. The density of states at the Fermi level, averaged over about 0.1 eV, is 1.06 per eV per atom."]}, "run_times": {"this_calculation": ["PBE+D3 single point, 10 runs: from 4 s (8 atoms, 5×5×5 k-mesh, spin-polarised) to 25 s (8 atoms, 432 k-points, spin-polarised, light settings) on 4 vCPUs (AMD EPYC), summing to 1.9 min.", "PBE+D3 single point, 8 runs (16 atoms, spin-polarised, light settings): from 6 s (6×6×6 k-mesh) to 35 s (216 k-points) on 16 vCPUs, summing to 2.1 min.", "PBE+D3 relaxation, 3 runs (8 atoms, 432 k-points): from 5 s (5 steps) to 18 s (spin-polarised, 8 steps) on 4 vCPUs (AMD EPYC), summing to 39 s.", "PBE+D3 single point with band energies (8 atoms, 432 k-points, bands at 121 k-points): 6 s on 4 vCPUs (AMD EPYC).", "s-dftd3, D3 dispersion energies at several volumes (8 atoms): 1 s on 4 vCPUs (Intel Xeon).", "Together these used 44 vCPU-minutes."]}}